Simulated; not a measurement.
{"formula": "KScF4", "space_group": "C2/m", "property": "Bader charges", "method": {"name": "r²SCAN, with Bader's analysis of the density", "program": "our DFT code", "known_error": "In our tests on over 100 crystals, our DFT code's and VASP's mean charges of an element differed by 0.01 e in the median, and by about 0.3 e at most, in perchlorates, where our DFT code's match a calculation with all the electrons."}, "notes": ["A Bader charge is not an oxidation state: in a salt it's usually smaller, and in an alloy it also counts how the atoms share the space.", "Our own script averages the atoms' charges, and gives any maximum of the density on a bond between two like atoms of a non-metal or metalloid to those atoms.", "The remaining notes are on the crystal's structure and ground state.", "The gap of a halide in r²SCAN is typically 25 to 35% too narrow, by our tests."], "structure": {"cell": {"a": 15.524, "b": 4.08, "c": 13.325, "beta": 108.08}, "sites": [["K", "4i", 0.2446, 0, 0.1357], ["K", "4i", 0.3623, 0, 0.6357], ["Sc", "4i", 0.0268, 0, 0.8603], ["Sc", "4i", 0.1215, 0, 0.6144], ["F", "2a", 0, 0, 0], ["F", "2c", 0, 0, 0.5], ["F", "4i", 0.0449, 0, 0.7158], ["F", "4i", 0.1041, 0, 0.2175], ["F", "4i", 0.1606, 0, 0.929], ["F", "4i", 0.1794, 0, 0.504], ["F", "4i", 0.2344, 0, 0.7326], ["F", "4i", 0.3813, 0, 0.3815], ["F", "4i", 0.4715, 0, 0.1441]], "relaxed_in": "r²SCAN", "starting_structure": "a measured one from the Crystallography Open Database"}, "values": {"mean_charges_e": {"K": 0.91, "Sc": 2.25, "F": -0.79}, "mean_basin_volumes_Å3": {"K": 20.5, "Sc": 8.1, "F": 16.9}}, "ground_state": {"method": "r²SCAN", "program": "our DFT code", "energy_above_hull_meV_per_atom": 11, "magnetic_order": "none"}, "notes_on_the_results": {"notes": ["The basins leave out 4% of the cell, where the density is under 0.001 electrons per bohr³."]}, "run_times": {"this_property": ["Our DFT code, r²SCAN single point with Bader charges (24 atoms, 120 k-points): 14 s on 16 vCPUs (AMD EPYC)."]}}